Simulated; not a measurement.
{"formula": "Bi2NiAlO6", "space_group": "R3", "property": "magnetic ordering temperature, exchange couplings and magnons", "method": {"name": "r²SCAN linear response, with a classical Monte Carlo", "program": "The DFT code and UppASD 6.0.2"}, "notes": ["These values belong to the calculated collinear order, which may well not be the real one, and another order would have others.", "The spins are turned slightly, with all the electrons free to relax, and the energy is mapped on E = −Σ J e·e over pairs of unit vectors, so a positive J favours parallel spins.", "The response leaves out the U with which the crystal was relaxed.", "The Curie–Weiss temperature is much rougher than an ordering temperature, and can have the wrong sign where couplings compete.", "A coupling's neighbours are the number of such pairs that an atom of its first site has, on average.", "With the same couplings, quantum spins S would have mean-field and Curie–Weiss temperatures (S + 1)/S times as large as these classical ones.", "An element's sites are numbered as they come in the structure.", "The values leave out spin–orbit coupling.", "The remaining notes are on the crystal's structure and ground state.", "In our tests on oxides of divalent Mn or Ni, the gap in r²SCAN with a U was mostly too narrow, by up to 1.8 eV.", "r²SCAN+U can choose the wrong magnetic order, or give one to a crystal that really has none."], "caution": "Some of these results are doubtful; see the notes after them.", "structure": {"cell": {"a": 5.437, "c": 13.772}, "sites": [["Bi", "3a", 0, 0, 0], ["Bi", "3a", 0, 0, 0.5083], ["Al", "3a", 0, 0, 0.2238], ["Ni", "3a", 0, 0, 0.7253], ["O", "9b", 0.0991, 0.3367, 0.2909], ["O", "9b", 0.0914, 0.7271, 0.797]], "relaxed_in": "r²SCAN+U (U = 2.4 eV on Ni)", "starting_structure": "a guess, made by putting other elements into a known structure and scaling its cell"}, "values": {"neel_temperature_K": 61, "mean_field_temperature_K": 79, "curie_weiss_temperature_K": -85, "model_keeps_the_order": true, "magnon_bandwidth_meV": 28, "mean_spins_with_what_they_induce_μB": {"Ni": 2.22}, "chief_couplings": [{"pair": "Ni–Ni", "distance_Å": 5.44, "neighbours": 4, "spins": "opposed", "J_meV": -2.56}, {"pair": "Ni–Ni", "distance_Å": 5.44, "neighbours": 2, "spins": "parallel", "J_meV": -1.36}, {"pair": "Ni–Ni", "distance_Å": 5.56, "neighbours": 4, "spins": "parallel", "J_meV": 0.84}, {"pair": "Ni–Ni", "distance_Å": 5.56, "neighbours": 2, "spins": "opposed", "J_meV": 0.19}, {"pair": "Ni–Ni", "distance_Å": 7.78, "neighbours": 6, "spins": "opposed", "J_meV": -1.77}, {"pair": "Ni–Ni", "distance_Å": 9.42, "neighbours": 6, "spins": "67% opposed", "J_meV": -1.24}, {"pair": "Ni–Ni", "distance_Å": 9.49, "neighbours": 6, "spins": "33% opposed", "J_meV": 0.38}, {"pair": "Ni–Ni", "distance_Å": 9.49, "neighbours": 6, "spins": "33% opposed", "J_meV": -0.33}, {"pair": "Ni–Ni", "distance_Å": 10.87, "neighbours": 6, "spins": "parallel", "J_meV": 1.08}]}, "ground_state": {"method": "r²SCAN+U", "program": "dft", "energy_above_hull_meV_per_atom": 89, "magnetic_order": "antiferromagnetic", "kind_of_order_is_decided_in_this_method": false}, "notes_on_the_results": {"notes": ["In this calculation it is an insulator, with a gap of 0.27 eV. That is judged on a k-mesh, between whose points so narrow a gap may close. The moments on Bi2 (0.12 μB) and O2 (0.21 μB) count as induced, and not as spins. Induced moments are by Hirshfeld's partitioning.", "All of one atom's couplings add up to: Ni +26.0 meV. In such a sum each counts as positive where it favours this order. The model fades them out between 7 and 14 Å, and each sum is of the faded ones, though the chief couplings are given whole. Pairs that the crystal's symmetry relates have different couplings in this order, which no Heisenberg model on a rigid lattice would give. The couplings are therefore averaged for all but the magnons, and then add up to: Ni +20.5 meV. In the model, parallel spins lie 21 meV per spin above this order, with the structure held.", "In the model this order is stable against every small turn, so no spiral, canting or other order lies lower.", "The order's stiffness depends on distant couplings, which fade out of the model between 7 and 14 Å, so the Monte Carlo's figure is rough. Couplings that oppose this order cancel 31% of those that favour it. The Monte Carlo's figure is sensitive to errors in that share.", "The magnons are from linear spin-wave theory without anisotropy, and long waves travel at 18 km/s in the fastest direction and 11 in the slowest. But the long waves depend too much on distant couplings for that to be given as a value.", "The response is on a k-mesh of 108 points, with a smearing of 0.05 eV.", "For Cr, Mn, Fe and Ni, r²SCAN's couplings are usually too strong (judging by Alaei et al., arXiv:2504.15764). Classical spins order too low, which partly hides that in the temperature.", "The remaining notes are on the crystal's structure and ground state.", "The magnetic order is undecided, since the states that were compared may fill their orbitals differently."]}, "run_times": {"this_property": ["r²SCAN single point (20 atoms, 75 k-points, spin-polarised, light settings): 29 s on 16 vCPUs (AMD EPYC).", "r²SCAN single point with exchange couplings (20 atoms, 108 k-points, spin-polarised): 5.6 min on 16 vCPUs (Intel Xeon).", "UppASD, classical Heisenberg Monte Carlo temperature scan with the model's ground state and spin waves (2 spins and 86 couplings per cell, supercells of some thousands of spins): 1.7 min on 2 vCPUs (AMD EPYC).", "Together these used 1.7 vCPU-hours."]}}